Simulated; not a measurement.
{"formula": "Ti4Cr2Zn3C3", "space_group": "C2/c", "property": "orbital make-up of the electronic states", "method": {"name": "r²SCAN, with Löwdin's projections of the states", "program": "our DFT code", "known_error": "In our tests on 61 crystals, our DFT code and VASP agreed within 0.05 eV on a centre and 1 point on a share nine times in ten, but another choice of orbitals often changes a share by 10 to 60% of itself, and typically moves a centre by 0.1 eV, or by 0.3 for an early metal's d and 0.7 for a metal's p."}, "notes": ["Our DFT code projects the states on free atoms' orbitals, made orthogonal by Löwdin's method, and our own script averages over energy, so counts and shares are approximate.", "A shell's centre is the mean energy of the middle 80% of its filled states, over all its element's atoms, and its marks are the means around their 10% and 90% points. Its count includes its share of the bonds, so a formally empty shell has one too.", "In our tests against measurement (in arXiv:1505.05245 and arXiv:2007.11150), r²SCAN put the d states of Zn and Cd 1.6 to 3.2 eV too high.", "Energies are from the Fermi level, and states are counted down to −17 eV. A shell may have gaps between its marks, so its centre is a mean and needn't be a level. Weight in a distant band can pull a mark far out, and the centre too.", "Densities of states are of both spins, and are converged to about 5%, except beside narrow peaks and in dips. Those at the Fermi level are averaged over about 0.1 eV, so beside a steep edge they take in its tail.", "The rest of the states lies in shells that aren't named, such as most elements' outer s, or in no orbital, as between the atoms. Most metals' empty p shells aren't projected on, so their neighbours' counts and shares take in part of that weight.", "The remaining notes are on the crystal's structure and ground state.", "r²SCAN puts the magnetic metals Cr, Fe and Co too low in energy beside many of their compounds, so one that has been made can seem unstable, most of all where that element is among its competing phases.", "r²SCAN can give a metal moments that are too large, or that the real one lacks, and can choose the wrong order."], "values": {"filled_shells": {"Ti 3d": {"electrons_per_atom": 2.9, "centre_eV": -2.32, "lower_mark_eV": -6.6, "upper_mark_eV": -0.4}, "Cr 3d": {"electrons_per_atom": 5.1, "centre_eV": -2.3, "lower_mark_eV": -5.8, "upper_mark_eV": -0.5}, "Zn 3d": {"electrons_per_atom": 9.9, "centre_eV": -7.01, "lower_mark_eV": -7.4, "upper_mark_eV": -6.7}, "C 2p": {"electrons_per_atom": 3.4, "centre_eV": -3.96, "lower_mark_eV": -5.4, "upper_mark_eV": -2.3}}, "states_at_the_fermi_level_per_eV_per_atom": 0.4, "mean_states_per_eV_per_atom_in_ranges_from_the_fermi_level": {"−1.5 to 0 eV": 0.71, "−0.3 to 0 eV": 0.53, "0 to 0.3 eV": 0.49, "0 to 1.5 eV": 0.57}, "shares_at_the_fermi_level_percent": {"Ti 3d": 46, "Cr 3d": 34, "C 2p": 5, "Zn 3d": 1, "the rest": 15}, "states_at_the_fermi_level_per_eV_per_atom_of_its_element": {"Ti 3d": 0.55, "Cr 3d": 0.83, "Zn 3d": 0.012, "C 2p": 0.074}}, "structure": {"cell": {"a": 8.967, "b": 5.179, "c": 13.448, "beta": 102.95}, "sites": [["Ti", "8f", 0.1142, 0.0794, 0.0913], ["Ti", "8f", 0.2171, 0.085, 0.4087], ["Cr", "8f", 0.06, 0.4148, 0.9251], ["Zn", "4e", 0, 0.8706, 0.25], ["Zn", "8f", 0.1437, 0.4392, 0.2485], ["C", "4c", 0.25, 0.25, 0], ["C", "8f", 0.0831, 0.2505, 0.5]], "relaxed_in": "r²SCAN", "starting_structure": "a calculated one from the Open Quantum Materials Database"}, "ground_state": {"method": "r²SCAN", "program": "our DFT code", "energy_above_hull_meV_per_atom": 156, "magnetic_order": "antiferromagnetic"}, "notes_on_the_results": {"notes": ["Within 1.5 eV of the Fermi level the density of states, per eV and atom and averaged over about 0.1 eV, is highest (0.96) at −1.25 eV. It stays above half of that from −1.83 to −0.08 eV, which reaches beyond those 1.5 eV. Within 1.5 eV of the Fermi level it is lowest (0.29) at +0.40 eV."]}, "run_times": {"this_property": ["Our DFT code, r²SCAN single point with density of states (24 atoms, 8×8×8 k-mesh, 15×15×15 k-mesh for the density of states, spin-polarised): 27 min on 16 vCPUs (Intel Xeon)."]}}